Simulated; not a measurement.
{"material": "amorphous La₁O₁.₀₉N₀.₂₇ on GaN", "family": "amorphous insulators on GaN and silicon carbide", "design": {"channel": "GaN", "host": "La", "guest": null, "share": 0.3, "nitrogen": 0.2}, "what": "one periodic stack of amorphous La₁O₁.₀₉N₀.₂₇ and GaN(0001), with two interfaces", "formula": "Ga120La41H18N133O51", "method": "Quenched from the melt with the learned potential PET-MAD, and partly relaxed in r²SCAN with the channel's inner planes held. The barriers use this stack's line-up, HSE06 edges for the channel, and dielectric-dependent PBE0 edges for the vibrating glass. The channel is two mirrored halves, whose backs are capped with hydrogen and face each other across a gap.", "check_against_measurements": {"summary": "Barriers for holes were compared with 18 photoemission values from three groups, mostly of simple oxides on GaN. A change of insulator within one group's values was 0.63 eV off, against 1.03 eV for predicting no change, but among the metal oxides alone it was hardly better than predicting no change. Barriers for electrons failed the same check (1.6 eV off, no better than no change), and oxynitrides, the interface's own dipole and the other properties are unchecked.", "properties": {"barrier for holes": {"bar": "missed, with an error in a change of 0.63 eV, where 0.5 was allowed and predicting no change gives 1.03", "least_change_taken_as_resolved": "0.65 eV"}}, "failed": {"barrier for electrons": "an error in a change of 1.63 eV, against a bar of 0.50 and 1.60 for predicting no change"}}, "known_limit": "Against 12 measured cases on GaN and SiC, ten of this method's conduction edges were within about 0.8 eV, as often high as low. MgO's was about 3 eV too low, and that of an oxide of Al and Ti 1.5 eV too high. So a change in the barrier for electrons between insulators was no better than predicting none.", "caveats": ["By our own rule, a cell is partly crystallised if its cations' strongest Bragg peak is over half a perfect crystal's. Glassy ones have 0.15 to 0.4 of it, and some lie between.", "The hybrid's gaps of these glasses can miss those of real films by about 2 eV either way. Silica's is 9.9 eV against a measured 8.9 (Afanas'ev and Stesmans, 2000), and MgO's barriers on GaN are 2.3 eV for holes and 0.1 for electrons, against a measured 1.2 and 2.8 (Supardan and colleagues, 2019)."], "against_photoemission": "This very pair wasn't compared. In the check's La₂O₃ on GaN, the barrier for holes is 0.97 eV below one group's measured value. Nitrogen moves the valence edge, and this design may miss by another amount.", "quench_ps": 13.8, "partly_crystallised": false, "strongest_bragg_peak_of_the_cations": 0.275, "barriers_ev": {"electrons": 0.921, "holes": -0.867}, "r2scan_gap_at_one_k_point_ev": 1.121, "largest_force_left_ev_angstrom": 0.578, "structure_from_learned_potential": {"lattice_angstrom": [[9.567, 5.524, 0.0], [-9.567, 5.524, 0.0], [0.0, 0.0, 50.154]], "sites_fractional": [["Ga", 0.0049, 0.4949, 0.5614], ["Ga", 0.1735, 0.8379, 0.5637], ["Ga", 0.017, 0.01, 0.5622], ["Ga", 0.1913, 0.338, 0.5544], ["Ga", 0.3368, 0.6771, 0.552], ["Ga", 0.3371, 0.194, 0.5563], ["Ga", 0.4859, 0.4871, 0.5571], ["Ga", 0.6533, 0.819, 0.5629], ["Ga", 0.5054, 0.0189, 0.5611], ["Ga", 0.671, 0.3472, 0.5597], ["Ga", 0.8367, 0.6752, 0.5611], ["Ga", 0.846, 0.1637, 0.5593], ["N", 0.1652, 0.6689, 0.5476], ["N", 0.3354, 0.0137, 0.5488], ["N", 0.164, 0.1643, 0.5423], ["N", 0.3397, 0.5155, 0.5428], ["N", 0.5029, 0.8476, 0.5475], ["N", 0.5109, 0.3384, 0.5431], ["N", 0.6615, 0.659, 0.5476], ["N", 0.8314, 0.988, 0.549], ["N", 0.6797, 0.1779, 0.5486], ["N", 0.8441, 0.5083, 0.5483], ["N", 0.0074, 0.8377, 0.5484], ["N", 0.0136, 0.3348, 0.5472], ["Ga", 0.1638, 0.667, 0.5074], ["Ga", 0.3327, 0.0011, 0.5087], ["Ga", 0.1651, 0.1644, 0.5051], ["Ga", 0.3344, 0.5011, 0.5047], ["Ga", 0.5036, 0.8376, 0.5073], ["Ga", 0.5017, 0.3335, 0.5056], ["Ga", 0.6668, 0.666, 0.5083], ["Ga", 0.8338, 0.9974, 0.509], ["Ga", 0.6686, 0.1687, 0.5084], ["Ga", 0.8345, 0.5016, 0.5085], ["Ga", 0.0013, 0.8345, 0.509], ["Ga", 0.001, 0.3337, 0.5077], ["N", 0.0, 0.5, 0.4949], ["N", 0.1667, 0.8333, 0.4949], ["N", 0.0, 0.0, 0.4949], ["N", 0.1667, 0.3333, 0.4949], ["N", 0.3333, 0.6667, 0.4949], ["N", 0.3333, 0.1667, 0.4949], ["N", 0.5, 0.5, 0.4949], ["N", 0.6667, 0.8333, 0.4949], ["N", 0.5, 0.0, 0.4949], ["N", 0.6667, 0.3333, 0.4949], ["N", 0.8333, 0.6667, 0.4949], ["N", 0.8333, 0.1667, 0.4949], ["Ga", 0.0, 0.5, 0.4559], ["Ga", 0.1667, 0.8333, 0.4559], ["Ga", 0.0, 0.0, 0.4559], ["Ga", 0.1667, 0.3333, 0.4559], ["Ga", 0.3333, 0.6667, 0.4559], ["Ga", 0.3333, 0.1667, 0.4559], ["Ga", 0.5, 0.5, 0.4559], ["Ga", 0.6667, 0.8333, 0.4559], ["Ga", 0.5, 0.0, 0.4559], ["Ga", 0.6667, 0.3333, 0.4559], ["Ga", 0.8333, 0.6667, 0.4559], ["Ga", 0.8333, 0.1667, 0.4559], ["N", 0.1667, 0.6667, 0.4431], ["N", 0.3333, 1.0, 0.4431], ["N", 0.1667, 0.1667, 0.4431], ["N", 0.3333, 0.5, 0.4431], ["N", 0.5, 0.8333, 0.4431], ["N", 0.5, 0.3333, 0.4431], ["N", 0.6667, 0.6667, 0.4431], ["N", 0.8333, 1.0, 0.4431], ["N", 0.6667, 0.1667, 0.4431], ["N", 0.8333, 0.5, 0.4431], ["N", 0.0, 0.8333, 0.4431], ["N", 1.0, 0.3333, 0.4431], ["Ga", 0.1667, 0.6667, 0.4041], ["Ga", 0.3333, 1.0, 0.4041], ["Ga", 0.1667, 0.1667, 0.4041], ["Ga", 0.3333, 0.5, 0.4041], ["Ga", 0.5, 0.8333, 0.4041], ["Ga", 0.5, 0.3333, 0.4041], ["Ga", 0.6667, 0.6667, 0.4041], ["Ga", 0.8333, 1.0, 0.4041], ["Ga", 0.6667, 0.1667, 0.4041], ["Ga", 0.8333, 0.5, 0.4041], ["Ga", 0.0, 0.8333, 0.4041], ["Ga", 1.0, 0.3333, 0.4041], ["N", 0.0, 0.5, 0.3913], ["N", 0.1667, 0.8333, 0.3913], ["N", 0.0, 0.0, 0.3913], ["N", 0.1667, 0.3333, 0.3913], ["N", 0.3333, 0.6667, 0.3913], ["N", 0.3333, 0.1667, 0.3913], ["N", 0.5, 0.5, 0.3913], ["N", 0.6667, 0.8333, 0.3913], ["N", 0.5, 0.0, 0.3913], ["N", 0.6667, 0.3333, 0.3913], ["N", 0.8333, 0.6667, 0.3913], ["N", 0.8333, 0.1667, 0.3913], ["Ga", 0.0, 0.5, 0.3523], ["Ga", 0.1667, 0.8333, 0.3523], ["Ga", 0.0, 0.0, 0.3523], ["Ga", 0.1667, 0.3333, 0.3523], ["Ga", 0.3333, 0.6667, 0.3523], ["Ga", 0.3333, 0.1667, 0.3523], ["Ga", 0.5, 0.5, 0.3523], ["Ga", 0.6667, 0.8333, 0.3523], ["Ga", 0.5, 0.0, 0.3523], ["Ga", 0.6667, 0.3333, 0.3523], ["Ga", 0.8333, 0.6667, 0.3523], ["Ga", 0.8333, 0.1667, 0.3523], ["N", 0.1667, 0.6667, 0.3395], ["N", 0.3333, 1.0, 0.3395], ["N", 0.1667, 0.1667, 0.3395], ["N", 0.3333, 0.5, 0.3395], ["N", 0.5, 0.8333, 0.3395], ["N", 0.5, 0.3333, 0.3395], ["N", 0.6667, 0.6667, 0.3395], ["N", 0.8333, 1.0, 0.3395], ["N", 0.6667, 0.1667, 0.3395], ["N", 0.8333, 0.5, 0.3395], ["N", 0.0, 0.8333, 0.3395], ["N", 1.0, 0.3333, 0.3395], ["H", 0.3333, 1.0, 0.3192], ["H", 0.1667, 0.1667, 0.3192], ["H", 0.3333, 0.5, 0.3192], ["H", 0.5, 0.8333, 0.3192], ["H", 0.6667, 0.6667, 0.3192], ["H", 0.6667, 0.1667, 0.3192], ["H", 0.8333, 0.5, 0.3192], ["H", 0.0, 0.8333, 0.3192], ["H", 1.0, 0.3333, 0.3192], ["Ga", 0.9876, 0.4898, 0.9985], ["Ga", 0.1635, 0.8268, 0.9952], ["Ga", 0.0019, 0.9988, 0.9985], ["Ga", 0.1646, 0.3324, 0.0012], ["Ga", 0.3364, 0.6673, 0.9986], ["Ga", 0.331, 0.1733, 0.9983], ["Ga", 0.5007, 0.5039, 0.0092], ["Ga", 0.6729, 0.8368, 0.9957], ["Ga", 0.4989, 0.9984, 0.0068], ["Ga", 0.6644, 0.3294, 0.9994], ["Ga", 0.8222, 0.6533, 0.9994], ["Ga", 0.836, 0.1636, 0.0083], ["N", 0.163, 0.6605, 0.0103], ["N", 0.3314, 0.002, 0.0107], ["N", 0.1653, 0.1657, 0.0131], ["N", 0.3312, 0.5005, 0.0138], ["N", 0.5033, 0.833, 0.0122], ["N", 0.4992, 0.3339, 0.0132], ["N", 0.6668, 0.6722, 0.0137], ["N", 0.8358, 0.9969, 0.0133], ["N", 0.6677, 0.1643, 0.014], ["N", 0.8274, 0.4923, 0.0134], ["N", 0.9965, 0.8259, 0.0104], ["N", 0.9989, 0.3331, 0.0143], ["Ga", 0.1657, 0.6662, 0.0503], ["Ga", 0.33, 0.9996, 0.0516], ["Ga", 0.166, 0.166, 0.0517], ["Ga", 0.3311, 0.5003, 0.0531], ["Ga", 0.5009, 0.831, 0.052], ["Ga", 0.4997, 0.3311, 0.0527], ["Ga", 0.6698, 0.6701, 0.0527], ["Ga", 0.8339, 0.997, 0.0524], ["Ga", 0.6669, 0.1679, 0.0537], ["Ga", 0.8333, 0.4996, 0.0519], ["Ga", 1.0, 0.8321, 0.0504], ["Ga", 0.0017, 0.3358, 0.0531], ["N", 0.0, 0.5, 0.0645], ["N", 0.1667, 0.8333, 0.0645], ["N", 0.0, 0.0, 0.0645], ["N", 0.1667, 0.3333, 0.0645], ["N", 0.3333, 0.6667, 0.0645], ["N", 0.3333, 0.1667, 0.0645], ["N", 0.5, 0.5, 0.0645], ["N", 0.6667, 0.8333, 0.0645], ["N", 0.5, 0.0, 0.0645], ["N", 0.6667, 0.3333, 0.0645], ["N", 0.8333, 0.6667, 0.0645], ["N", 0.8333, 0.1667, 0.0645], ["Ga", 0.0, 0.5, 0.1036], ["Ga", 0.1667, 0.8333, 0.1036], ["Ga", 0.0, 0.0, 0.1036], ["Ga", 0.1667, 0.3333, 0.1036], ["Ga", 0.3333, 0.6667, 0.1036], ["Ga", 0.3333, 0.1667, 0.1036], ["Ga", 0.5, 0.5, 0.1036], ["Ga", 0.6667, 0.8333, 0.1036], ["Ga", 0.5, 0.0, 0.1036], ["Ga", 0.6667, 0.3333, 0.1036], ["Ga", 0.8333, 0.6667, 0.1036], ["Ga", 0.8333, 0.1667, 0.1036], ["N", 0.1667, 0.6667, 0.1163], ["N", 0.3333, 1.0, 0.1163], ["N", 0.1667, 0.1667, 0.1163], ["N", 0.3333, 0.5, 0.1163], ["N", 0.5, 0.8333, 0.1163], ["N", 0.5, 0.3333, 0.1163], ["N", 0.6667, 0.6667, 0.1163], ["N", 0.8333, 1.0, 0.1163], ["N", 0.6667, 0.1667, 0.1163], ["N", 0.8333, 0.5, 0.1163], ["N", 0.0, 0.8333, 0.1163], ["N", 1.0, 0.3333, 0.1163], ["Ga", 0.1667, 0.6667, 0.1554], ["Ga", 0.3333, 1.0, 0.1554], ["Ga", 0.1667, 0.1667, 0.1554], ["Ga", 0.3333, 0.5, 0.1554], ["Ga", 0.5, 0.8333, 0.1554], ["Ga", 0.5, 0.3333, 0.1554], ["Ga", 0.6667, 0.6667, 0.1554], ["Ga", 0.8333, 1.0, 0.1554], ["Ga", 0.6667, 0.1667, 0.1554], ["Ga", 0.8333, 0.5, 0.1554], ["Ga", 0.0, 0.8333, 0.1554], ["Ga", 1.0, 0.3333, 0.1554], ["N", 0.0, 0.5, 0.1681], ["N", 0.1667, 0.8333, 0.1681], ["N", 0.0, 0.0, 0.1681], ["N", 0.1667, 0.3333, 0.1681], ["N", 0.3333, 0.6667, 0.1681], ["N", 0.3333, 0.1667, 0.1681], ["N", 0.5, 0.5, 0.1681], ["N", 0.6667, 0.8333, 0.1681], ["N", 0.5, 0.0, 0.1681], ["N", 0.6667, 0.3333, 0.1681], ["N", 0.8333, 0.6667, 0.1681], ["N", 0.8333, 0.1667, 0.1681], ["Ga", 0.0, 0.5, 0.2071], ["Ga", 0.1667, 0.8333, 0.2071], ["Ga", 0.0, 0.0, 0.2071], ["Ga", 0.1667, 0.3333, 0.2071], ["Ga", 0.3333, 0.6667, 0.2071], ["Ga", 0.3333, 0.1667, 0.2071], ["Ga", 0.5, 0.5, 0.2071], ["Ga", 0.6667, 0.8333, 0.2071], ["Ga", 0.5, 0.0, 0.2071], ["Ga", 0.6667, 0.3333, 0.2071], ["Ga", 0.8333, 0.6667, 0.2071], ["Ga", 0.8333, 0.1667, 0.2071], ["N", 0.1667, 0.6667, 0.2199], ["N", 0.3333, 1.0, 0.2199], ["N", 0.1667, 0.1667, 0.2199], ["N", 0.3333, 0.5, 0.2199], ["N", 0.5, 0.8333, 0.2199], ["N", 0.5, 0.3333, 0.2199], ["N", 0.6667, 0.6667, 0.2199], ["N", 0.8333, 1.0, 0.2199], ["N", 0.6667, 0.1667, 0.2199], ["N", 0.8333, 0.5, 0.2199], ["N", 0.0, 0.8333, 0.2199], ["N", 1.0, 0.3333, 0.2199], ["H", 0.3333, 1.0, 0.2402], ["H", 0.1667, 0.1667, 0.2402], ["H", 0.3333, 0.5, 0.2402], ["H", 0.5, 0.8333, 0.2402], ["H", 0.6667, 0.6667, 0.2402], ["H", 0.6667, 0.1667, 0.2402], ["H", 0.8333, 0.5, 0.2402], ["H", 0.0, 0.8333, 0.2402], ["H", 1.0, 0.3333, 0.2402], ["La", 0.2698, 0.1023, 0.7476], ["O", 0.0525, 0.6564, 0.785], ["O", 0.5664, 0.2819, 0.9151], ["La", 0.8427, 0.9277, 0.6168], ["O", 0.4578, 0.4117, 0.8547], ["O", 0.3051, 0.0957, 0.6579], ["O", 0.959, 0.8357, 0.8225], ["O", 0.1544, 0.3523, 0.9657], ["N", 0.7931, 0.546, 0.7146], ["O", 0.7864, 0.3129, 0.6602], ["La", 0.3813, 0.7992, 0.8571], ["La", 0.6145, 0.5154, 0.7501], ["O", 0.0832, 0.3897, 0.7665], ["N", 0.052, 0.6919, 0.6672], ["La", 0.8201, 0.5573, 0.8148], ["O", 0.8742, 0.8636, 0.8916], ["La", 0.2832, 0.8887, 0.6798], ["La", 0.9996, 0.6571, 0.6203], ["O", 0.7472, 0.4323, 0.7703], ["O", 0.3582, 0.4439, 0.6439], ["O", 0.8341, 0.698, 0.5983], ["O", 0.9002, 0.9483, 0.6615], ["La", 0.2419, 0.367, 0.8743], ["O", 0.3309, 0.203, 0.962], ["La", 0.6395, 0.3902, 0.6837], ["La", 0.8087, 0.0896, 0.675], ["N", 0.7887, 0.524, 0.8621], ["O", 0.6091, 0.3015, 0.8201], ["O", 0.4844, 0.659, 0.7339], ["La", 0.5342, 0.4268, 0.9421], ["N", 0.6824, 0.5926, 0.6595], ["O", 0.7816, 0.2557, 0.8853], ["La", 0.9223, 0.1288, 0.7446], ["O", 0.3808, 0.0816, 0.7857], ["O", 0.2219, 0.0659, 0.9071], ["La", 0.5282, 0.8893, 0.7299], ["O", 0.4434, 0.391, 0.7026], ["N", 0.2168, 0.5415, 0.8547], ["La", 0.1625, 0.5438, 0.8073], ["O", 0.2212, 0.1054, 0.8287], ["La", 0.8661, 0.7986, 0.9392], ["O", 0.9145, 0.3039, 0.716], ["La", 0.0885, 0.9567, 0.8699], ["O", 0.9446, 0.4403, 0.963], ["La", 0.9866, 0.0513, 0.8145], ["La", 0.5924, 0.0894, 0.8065], ["La", 0.764, 0.039, 0.8689], ["O", 0.0577, 0.0493, 0.7689], ["O", 0.0566, 0.3604, 0.909], ["La", 0.5371, 0.7876, 0.9301], ["O", 0.5581, 0.0121, 0.9279], ["O", 0.3505, 0.9645, 0.7224], ["La", 0.7441, 0.2405, 0.9326], ["O", 0.9494, 0.4448, 0.826], ["O", 0.5772, 0.8097, 0.8803], ["La", 0.1199, 0.3119, 0.6125], ["O", 0.0071, 0.4677, 0.5988], ["O", 0.756, 0.971, 0.7143], ["N", 0.0768, 0.0649, 0.5987], ["O", 0.231, 0.4807, 0.6949], ["La", 0.1394, 0.198, 0.9336], ["La", 0.6757, 0.6552, 0.8739], ["La", 0.9336, 0.4917, 0.7485], ["O", 0.1867, 0.8254, 0.8524], ["La", 0.2328, 0.2555, 0.6767], ["O", 0.3369, 0.406, 0.9181], ["O", 0.0368, 0.2723, 0.6549], ["La", 0.0174, 0.4543, 0.6802], ["O", 0.1883, 0.8347, 0.9592], ["La", 0.5806, 0.5365, 0.6162], ["O", 0.6657, 0.9931, 0.7659], ["La", 0.3621, 0.0377, 0.9373], ["La", 0.9733, 0.4699, 0.8707], ["N", 0.7458, 0.9836, 0.823], ["O", 0.7627, 0.598, 0.9651], ["La", 0.8811, 0.7478, 0.6848], ["N", 0.7084, 0.8549, 0.9597], ["La", 0.1896, 0.8829, 0.808], ["O", 0.1417, 0.1954, 0.7197], ["O", 0.6412, 0.6356, 0.9176], ["La", 0.4714, 0.8494, 0.6226], ["La", 0.4143, 0.3031, 0.8108], ["O", 0.6503, 0.3739, 0.5961], ["O", 0.5525, 0.0548, 0.8515], ["La", 0.5994, 0.7943, 0.7968], ["La", 0.5933, 0.285, 0.8685], ["O", 0.6251, 0.5935, 0.7936], ["O", 0.5106, 0.0509, 0.5981], ["N", 0.5978, 0.7625, 0.5992], ["La", 0.2877, 0.0696, 0.6124], ["O", 0.6951, 0.0192, 0.6353], ["N", 0.3373, 0.3446, 0.5827], ["O", 0.8817, 0.1686, 0.5957], ["N", 0.3879, 0.7907, 0.8092], ["La", 0.7375, 0.2374, 0.6161], ["La", 0.2665, 0.4328, 0.7384], ["O", 0.614, 0.267, 0.9657], ["O", 0.3861, 0.3367, 0.7622], ["O", 0.0174, 0.0113, 0.9623], ["O", 0.0194, 0.1381, 0.8598], ["La", 0.4652, 0.6138, 0.6802], ["La", 0.1499, 0.5241, 0.9409], ["N", 0.4514, 0.8222, 0.6717], ["O", 0.3625, 0.6665, 0.9627], ["N", 0.2025, 0.8335, 0.6016]]}, "structure_after_r2scan": {"lattice_angstrom": [[9.567, 5.524, 0.0], [-9.567, 5.524, 0.0], [0.0, 0.0, 50.154]], "sites_fractional": [["Ga", 0.0046, 0.4945, 0.5612], ["Ga", 0.1714, 0.8372, 0.5641], ["Ga", 0.0125, 0.0083, 0.5626], ["Ga", 0.1895, 0.3353, 0.5552], ["Ga", 0.3383, 0.6765, 0.5538], ["Ga", 0.3364, 0.1924, 0.5562], ["Ga", 0.4833, 0.4854, 0.5567], ["Ga", 0.6465, 0.8159, 0.5627], ["Ga", 0.5024, 0.0182, 0.5609], ["Ga", 0.67, 0.3476, 0.5602], ["Ga", 0.8318, 0.6751, 0.5611], ["Ga", 0.8418, 0.1617, 0.5593], ["N", 0.1662, 0.6687, 0.5478], ["N", 0.3326, 0.012, 0.5485], ["N", 0.162, 0.1623, 0.5426], ["N", 0.3363, 0.5134, 0.543], ["N", 0.5007, 0.8483, 0.5468], ["N", 0.5103, 0.3376, 0.543], ["N", 0.6581, 0.658, 0.5472], ["N", 0.8281, 0.9862, 0.5488], ["N", 0.6774, 0.1781, 0.5485], ["N", 0.8431, 0.5089, 0.5484], ["N", 0.0044, 0.8364, 0.5485], ["N", 0.0113, 0.3326, 0.5473], ["Ga", 0.1647, 0.6671, 0.508], ["Ga", 0.3323, 0.0009, 0.5088], ["Ga", 0.1648, 0.1644, 0.5055], ["Ga", 0.3338, 0.5012, 0.5051], ["Ga", 0.5026, 0.8373, 0.5074], ["Ga", 0.5018, 0.3334, 0.5057], ["Ga", 0.6664, 0.666, 0.5083], ["Ga", 0.8332, 0.9968, 0.5093], ["Ga", 0.6682, 0.1688, 0.5087], ["Ga", 0.8345, 0.5019, 0.5088], ["Ga", 0.0012, 0.8345, 0.5093], ["Ga", 0.0011, 0.3333, 0.508], ["N", 0.0, 0.5, 0.4949], ["N", 0.1667, 0.8333, 0.4949], ["N", 0.0, 0.0, 0.4949], ["N", 0.1667, 0.3333, 0.4949], ["N", 0.3333, 0.6667, 0.4949], ["N", 0.3333, 0.1667, 0.4949], ["N", 0.5, 0.5, 0.4949], ["N", 0.6667, 0.8333, 0.4949], ["N", 0.5, 0.0, 0.4949], ["N", 0.6667, 0.3333, 0.4949], ["N", 0.8333, 0.6667, 0.4949], ["N", 0.8333, 0.1667, 0.4949], ["Ga", 0.0, 0.5, 0.4559], ["Ga", 0.1667, 0.8333, 0.4559], ["Ga", 0.0, 0.0, 0.4559], ["Ga", 0.1667, 0.3333, 0.4559], ["Ga", 0.3333, 0.6667, 0.4559], ["Ga", 0.3333, 0.1667, 0.4559], ["Ga", 0.5, 0.5, 0.4559], ["Ga", 0.6667, 0.8333, 0.4559], ["Ga", 0.5, 0.0, 0.4559], ["Ga", 0.6667, 0.3333, 0.4559], ["Ga", 0.8333, 0.6667, 0.4559], ["Ga", 0.8333, 0.1667, 0.4559], ["N", 0.1667, 0.6667, 0.4431], ["N", 0.3333, 1.0, 0.4431], ["N", 0.1667, 0.1667, 0.4431], ["N", 0.3333, 0.5, 0.4431], ["N", 0.5, 0.8333, 0.4431], ["N", 0.5, 0.3333, 0.4431], ["N", 0.6667, 0.6667, 0.4431], ["N", 0.8333, 1.0, 0.4431], ["N", 0.6667, 0.1667, 0.4431], ["N", 0.8333, 0.5, 0.4431], ["N", 0.0, 0.8333, 0.4431], ["N", 1.0, 0.3333, 0.4431], ["Ga", 0.1667, 0.6667, 0.4041], ["Ga", 0.3333, 1.0, 0.4041], ["Ga", 0.1667, 0.1667, 0.4041], ["Ga", 0.3333, 0.5, 0.4041], ["Ga", 0.5, 0.8333, 0.4041], ["Ga", 0.5, 0.3333, 0.4041], ["Ga", 0.6667, 0.6667, 0.4041], ["Ga", 0.8333, 1.0, 0.4041], ["Ga", 0.6667, 0.1667, 0.4041], ["Ga", 0.8333, 0.5, 0.4041], ["Ga", 0.0, 0.8333, 0.4041], ["Ga", 1.0, 0.3333, 0.4041], ["N", 0.0, 0.5, 0.3913], ["N", 0.1667, 0.8333, 0.3913], ["N", 0.0, 0.0, 0.3913], ["N", 0.1667, 0.3333, 0.3913], ["N", 0.3333, 0.6667, 0.3913], ["N", 0.3333, 0.1667, 0.3913], ["N", 0.5, 0.5, 0.3913], ["N", 0.6667, 0.8333, 0.3913], ["N", 0.5, 0.0, 0.3913], ["N", 0.6667, 0.3333, 0.3913], ["N", 0.8333, 0.6667, 0.3913], ["N", 0.8333, 0.1667, 0.3913], ["Ga", 0.0, 0.5, 0.3523], ["Ga", 0.1667, 0.8333, 0.3523], ["Ga", 0.0, 0.0, 0.3523], ["Ga", 0.1667, 0.3333, 0.3523], ["Ga", 0.3333, 0.6667, 0.3523], ["Ga", 0.3333, 0.1667, 0.3523], ["Ga", 0.5, 0.5, 0.3523], ["Ga", 0.6667, 0.8333, 0.3523], ["Ga", 0.5, 0.0, 0.3523], ["Ga", 0.6667, 0.3333, 0.3523], ["Ga", 0.8333, 0.6667, 0.3523], ["Ga", 0.8333, 0.1667, 0.3523], ["N", 0.1667, 0.6667, 0.3395], ["N", 0.3333, 1.0, 0.3395], ["N", 0.1667, 0.1667, 0.3395], ["N", 0.3333, 0.5, 0.3395], ["N", 0.5, 0.8333, 0.3395], ["N", 0.5, 0.3333, 0.3395], ["N", 0.6667, 0.6667, 0.3395], ["N", 0.8333, 1.0, 0.3395], ["N", 0.6667, 0.1667, 0.3395], ["N", 0.8333, 0.5, 0.3395], ["N", 0.0, 0.8333, 0.3395], ["N", 1.0, 0.3333, 0.3395], ["H", 0.3333, 1.0, 0.3192], ["H", 0.1667, 0.1667, 0.3192], ["H", 0.3333, 0.5, 0.3192], ["H", 0.5, 0.8333, 0.3192], ["H", 0.6667, 0.6667, 0.3192], ["H", 0.6667, 0.1667, 0.3192], ["H", 0.8333, 0.5, 0.3192], ["H", 0.0, 0.8333, 0.3192], ["H", 1.0, 0.3333, 0.3192], ["Ga", 0.9917, 0.4949, 0.998], ["Ga", 0.1743, 0.8344, 0.9957], ["Ga", 0.0019, 0.9954, 0.9991], ["Ga", 0.1679, 0.3343, 0.0013], ["Ga", 0.3395, 0.6721, 0.9974], ["Ga", 0.3306, 0.1743, 0.9982], ["Ga", 0.5093, 0.5081, 0.006], ["Ga", 0.6712, 0.8434, 0.9961], ["Ga", 0.51, 0.0244, 1.0], ["Ga", 0.6608, 0.3243, 0.9985], ["Ga", 0.8138, 0.6473, 0.0007], ["Ga", 0.8398, 0.1678, 0.0082], ["N", 0.1664, 0.6633, 0.0105], ["N", 0.3349, 0.0084, 0.0116], ["N", 0.1645, 0.1651, 0.0132], ["N", 0.3377, 0.5037, 0.0129], ["N", 0.5029, 0.8468, 0.0102], ["N", 0.5008, 0.3353, 0.0128], ["N", 0.6676, 0.679, 0.0147], ["N", 0.8388, 0.0002, 0.0133], ["N", 0.6763, 0.1713, 0.016], ["N", 0.8264, 0.4896, 0.013], ["N", 0.9961, 0.8209, 0.0103], ["N", 0.0035, 0.3381, 0.0141], ["Ga", 0.1668, 0.6668, 0.05], ["Ga", 0.3327, 0.0006, 0.0508], ["Ga", 0.1664, 0.1659, 0.0515], ["Ga", 0.3329, 0.501, 0.052], ["Ga", 0.5006, 0.8351, 0.0501], ["Ga", 0.4999, 0.3318, 0.0519], ["Ga", 0.6683, 0.67, 0.0528], ["Ga", 0.8339, 0.9975, 0.0522], ["Ga", 0.6662, 0.1668, 0.0537], ["Ga", 0.8327, 0.498, 0.0515], ["Ga", 0.0002, 0.8309, 0.0501], ["Ga", 0.0019, 0.3363, 0.0527], ["N", 0.0, 0.5, 0.0645], ["N", 0.1667, 0.8333, 0.0645], ["N", 0.0, 0.0, 0.0645], ["N", 0.1667, 0.3333, 0.0645], ["N", 0.3333, 0.6667, 0.0645], ["N", 0.3333, 0.1667, 0.0645], ["N", 0.5, 0.5, 0.0645], ["N", 0.6667, 0.8333, 0.0645], ["N", 0.5, 0.0, 0.0645], ["N", 0.6667, 0.3333, 0.0645], ["N", 0.8333, 0.6667, 0.0645], ["N", 0.8333, 0.1667, 0.0645], ["Ga", 0.0, 0.5, 0.1036], ["Ga", 0.1667, 0.8333, 0.1036], ["Ga", 0.0, 0.0, 0.1036], ["Ga", 0.1667, 0.3333, 0.1036], ["Ga", 0.3333, 0.6667, 0.1036], ["Ga", 0.3333, 0.1667, 0.1036], ["Ga", 0.5, 0.5, 0.1036], ["Ga", 0.6667, 0.8333, 0.1036], ["Ga", 0.5, 0.0, 0.1036], ["Ga", 0.6667, 0.3333, 0.1036], ["Ga", 0.8333, 0.6667, 0.1036], ["Ga", 0.8333, 0.1667, 0.1036], ["N", 0.1667, 0.6667, 0.1163], ["N", 0.3333, 1.0, 0.1163], ["N", 0.1667, 0.1667, 0.1163], ["N", 0.3333, 0.5, 0.1163], ["N", 0.5, 0.8333, 0.1163], ["N", 0.5, 0.3333, 0.1163], ["N", 0.6667, 0.6667, 0.1163], ["N", 0.8333, 1.0, 0.1163], ["N", 0.6667, 0.1667, 0.1163], ["N", 0.8333, 0.5, 0.1163], ["N", 0.0, 0.8333, 0.1163], ["N", 1.0, 0.3333, 0.1163], ["Ga", 0.1667, 0.6667, 0.1554], ["Ga", 0.3333, 1.0, 0.1554], ["Ga", 0.1667, 0.1667, 0.1554], ["Ga", 0.3333, 0.5, 0.1554], ["Ga", 0.5, 0.8333, 0.1554], ["Ga", 0.5, 0.3333, 0.1554], ["Ga", 0.6667, 0.6667, 0.1554], ["Ga", 0.8333, 1.0, 0.1554], ["Ga", 0.6667, 0.1667, 0.1554], ["Ga", 0.8333, 0.5, 0.1554], ["Ga", 0.0, 0.8333, 0.1554], ["Ga", 1.0, 0.3333, 0.1554], ["N", 0.0, 0.5, 0.1681], ["N", 0.1667, 0.8333, 0.1681], ["N", 0.0, 0.0, 0.1681], ["N", 0.1667, 0.3333, 0.1681], ["N", 0.3333, 0.6667, 0.1681], ["N", 0.3333, 0.1667, 0.1681], ["N", 0.5, 0.5, 0.1681], ["N", 0.6667, 0.8333, 0.1681], ["N", 0.5, 0.0, 0.1681], ["N", 0.6667, 0.3333, 0.1681], ["N", 0.8333, 0.6667, 0.1681], ["N", 0.8333, 0.1667, 0.1681], ["Ga", 0.0, 0.5, 0.2071], ["Ga", 0.1667, 0.8333, 0.2071], ["Ga", 0.0, 0.0, 0.2071], ["Ga", 0.1667, 0.3333, 0.2071], ["Ga", 0.3333, 0.6667, 0.2071], ["Ga", 0.3333, 0.1667, 0.2071], ["Ga", 0.5, 0.5, 0.2071], ["Ga", 0.6667, 0.8333, 0.2071], ["Ga", 0.5, 0.0, 0.2071], ["Ga", 0.6667, 0.3333, 0.2071], ["Ga", 0.8333, 0.6667, 0.2071], ["Ga", 0.8333, 0.1667, 0.2071], ["N", 0.1667, 0.6667, 0.2199], ["N", 0.3333, 1.0, 0.2199], ["N", 0.1667, 0.1667, 0.2199], ["N", 0.3333, 0.5, 0.2199], ["N", 0.5, 0.8333, 0.2199], ["N", 0.5, 0.3333, 0.2199], ["N", 0.6667, 0.6667, 0.2199], ["N", 0.8333, 1.0, 0.2199], ["N", 0.6667, 0.1667, 0.2199], ["N", 0.8333, 0.5, 0.2199], ["N", 0.0, 0.8333, 0.2199], ["N", 1.0, 0.3333, 0.2199], ["H", 0.3333, 1.0, 0.2402], ["H", 0.1667, 0.1667, 0.2402], ["H", 0.3333, 0.5, 0.2402], ["H", 0.5, 0.8333, 0.2402], ["H", 0.6667, 0.6667, 0.2402], ["H", 0.6667, 0.1667, 0.2402], ["H", 0.8333, 0.5, 0.2402], ["H", 0.0, 0.8333, 0.2402], ["H", 1.0, 0.3333, 0.2402], ["La", 0.2077, 0.0673, 0.7478], ["O", 0.9983, 0.6292, 0.7827], ["O", 0.5608, 0.2993, 0.9186], ["La", 0.8305, 0.9304, 0.6175], ["O", 0.3839, 0.3536, 0.8531], ["O", 0.2784, 0.0897, 0.6583], ["O", 0.893, 0.7961, 0.8277], ["O", 0.1423, 0.333, 0.966], ["N", 0.7428, 0.5186, 0.7132], ["O", 0.7328, 0.2831, 0.6613], ["La", 0.3474, 0.7733, 0.8564], ["La", 0.5548, 0.488, 0.7481], ["O", 0.0201, 0.3498, 0.7673], ["N", 0.0084, 0.6724, 0.6657], ["La", 0.76, 0.5344, 0.8122], ["O", 0.9016, 0.8433, 0.898], ["La", 0.2408, 0.8704, 0.6785], ["La", 0.9832, 0.6518, 0.6187], ["O", 0.6852, 0.4, 0.7685], ["O", 0.3115, 0.4248, 0.6424], ["O", 0.8198, 0.7, 0.598], ["O", 0.883, 0.9456, 0.6622], ["La", 0.1887, 0.3393, 0.8729], ["O", 0.3298, 0.2106, 0.9623], ["La", 0.5851, 0.3641, 0.6827], ["La", 0.7667, 0.0671, 0.6771], ["N", 0.7365, 0.5191, 0.8608], ["O", 0.5608, 0.2818, 0.8199], ["O", 0.4244, 0.6291, 0.7336], ["La", 0.4913, 0.4373, 0.938], ["N", 0.6339, 0.5741, 0.6599], ["O", 0.7644, 0.2789, 0.8834], ["La", 0.8639, 0.0974, 0.7471], ["O", 0.3267, 0.0506, 0.7852], ["O", 0.2366, 0.0961, 0.9059], ["La", 0.4748, 0.8617, 0.7299], ["O", 0.3895, 0.3666, 0.7021], ["N", 0.1703, 0.5191, 0.8539], ["La", 0.109, 0.5129, 0.8066], ["O", 0.1669, 0.0611, 0.8273], ["La", 0.8402, 0.7727, 0.9419], ["O", 0.8676, 0.2726, 0.7152], ["La", 0.096, 0.963, 0.871], ["O", 0.9481, 0.4562, 0.9624], ["La", 0.9267, 0.0086, 0.8166], ["La", 0.5402, 0.0691, 0.8064], ["La", 0.7142, 0.0498, 0.8693], ["O", 0.9963, 0.0099, 0.7693], ["O", 0.9918, 0.2957, 0.9165], ["La", 0.5315, 0.8009, 0.9297], ["O", 0.5779, 0.0322, 0.9211], ["O", 0.2943, 0.9325, 0.7216], ["La", 0.7539, 0.2587, 0.9303], ["O", 0.9049, 0.4427, 0.8261], ["O", 0.5576, 0.8122, 0.8814], ["La", 0.1102, 0.3179, 0.6135], ["O", 0.0088, 0.4689, 0.5983], ["O", 0.7038, 0.9394, 0.7151], ["N", 0.0659, 0.0613, 0.5991], ["O", 0.1781, 0.453, 0.6939], ["La", 0.1073, 0.1682, 0.9341], ["La", 0.7071, 0.7038, 0.8717], ["La", 0.8741, 0.4609, 0.7475], ["O", 0.1421, 0.7895, 0.8552], ["La", 0.1738, 0.2229, 0.6768], ["O", 0.2919, 0.4146, 0.9164], ["O", 0.9903, 0.2578, 0.6528], ["La", 0.9664, 0.4323, 0.6796], ["O", 0.2314, 0.8576, 0.9611], ["La", 0.5598, 0.5292, 0.6159], ["O", 0.6163, 0.9745, 0.7659], ["La", 0.38, 0.0599, 0.9363], ["La", 0.9413, 0.5019, 0.8687], ["N", 0.6872, 0.9513, 0.8239], ["O", 0.7047, 0.5604, 0.9697], ["La", 0.8362, 0.7233, 0.6843], ["N", 0.7027, 0.8586, 0.9599], ["La", 0.1416, 0.8457, 0.8079], ["O", 0.0874, 0.1619, 0.7193], ["O", 0.6296, 0.6484, 0.9169], ["La", 0.449, 0.842, 0.6226], ["La", 0.3575, 0.2673, 0.8096], ["O", 0.6506, 0.3766, 0.5964], ["O", 0.5068, 0.0442, 0.8527], ["La", 0.5457, 0.7715, 0.7963], ["La", 0.5532, 0.2861, 0.8691], ["O", 0.5746, 0.5748, 0.7911], ["O", 0.5014, 0.0494, 0.5976], ["N", 0.5702, 0.7493, 0.5978], ["La", 0.2735, 0.0713, 0.613], ["O", 0.6718, 0.0038, 0.6352], ["N", 0.3362, 0.341, 0.5826], ["O", 0.8651, 0.1598, 0.5956], ["N", 0.3307, 0.7696, 0.8095], ["La", 0.7223, 0.2262, 0.6169], ["La", 0.2039, 0.3994, 0.7376], ["O", 0.5836, 0.1875, 0.9707], ["O", 0.3253, 0.3067, 0.7615], ["O", 0.0134, 0.9855, 0.9632], ["O", 0.9739, 0.108, 0.8605], ["La", 0.4135, 0.5876, 0.68], ["La", 0.1484, 0.4991, 0.9381], ["N", 0.4102, 0.8058, 0.6716], ["O", 0.3581, 0.6472, 0.9618], ["N", 0.1945, 0.833, 0.602]]}, "definitions": "The barrier for holes is the channel's valence edge less the insulator's, and that for electrons is the insulator's conduction edge less the channel's. By our own rule, the glass's valence edge passes over one filled level for every 20 anions, which in oxides usually puts it 0.2 to 0.7 eV under the highest, and with nitrogen can put it further. Its conduction edge passes over up to as many empty levels that are spread over fewer than ten atoms.", "run_times": ["r²SCAN and HSE06 on the channel's crystal (4 atoms): 11 s on 16 vCPUs (Intel Xeon).", "melt, quench and vibrations of the glass with PET-MAD, 6 runs (92 atoms): 1,346 to 2,414 s each on 4 vCPUs (AMD EPYC).", "r²SCAN relaxation of the glass in the DFT code, 6 runs (92 atoms): 142 to 926 s each on 16 vCPUs (AMD EPYC, Intel Xeon).", "levels of the glass in the DFT code, once with HSE06 and twice with dielectric-dependent PBE0, 6 runs (92 atoms): 283 to 610 s each on 16 vCPUs (AMD EPYC, Intel Xeon).", "melt and quench of the insulator on the channel with PET-MAD, 10 runs (273 atoms): 630 to 2,252 s each on 16 vCPUs (AMD EPYC, Intel Xeon).", "r²SCAN relaxation of the stack in the DFT code, 10 runs (363 atoms): 687 to 2,094 s each on 16 vCPUs (AMD EPYC, Intel Xeon)."]}